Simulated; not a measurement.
{"formula": "Na14Cd2O9", "space_group": "P-3", "property": "point defect", "of": {"defect": "Li on Cd's site"}, "method": {"name": "HSE06 supercell at one k-point, with the atoms held where r²SCAN left them after a search in PBEsol, and corrected for its size", "program": "VASP 6.6.1, with our DFT code for the band gap and the permittivities, and pydefect 0.10.1 for the correction", "known_error": "Only two deep acceptors' levels were checked, which were 0.06 and 0.13 eV deeper than measured; it binds localised holes less deeply than our study in r²SCAN, by up to 2 eV in the widest gaps."}, "notes": ["Charges from +3 to −1 were calculated, in a supercell of 75 atoms whose images lie 11.5 Å apart. There, at one mean-value k-point, away from Γ, VASP relaxed 16 defect structures with PBEsol, and then, with r²SCAN, the best at each charge that the defect held. A relaxation stops, often at its first step in the second functional, once it is predicted to gain under 4 meV more in the first or 8 meV in the second, and that gain is counted. One that runs out of steps may have up to 50 meV left. The size correction (after Kumagai and Oba) uses a static permittivity of 6.6 to 7.7 by axis.", "Only the nearest neighbours are listed, so longer bonds may be left out.", "The remaining notes are on the crystal's structure and ground state.", "The gap of an oxide of Zn, Cd, In or tetravalent Sn in r²SCAN is often half the real one."], "caution": "Some of these results are doubtful; see the notes after them.", "values": {"host_band_gap_eV": 2.89, "stable_charges": [0, -1], "further_charges_may_be_stable": true, "transition_levels": [{"charges": "0/-1", "above_valence_band_eV": 1.08, "below_conduction_band_eV": 1.8}]}, "structure": {"cell": {"a": 6.728, "c": 9.374}, "sites": [["Na", "2c", 0, 0, 0.2539], ["Na", "6g", 0.0411, 0.3583, 0.0922], ["Na", "6g", 0.0609, 0.6867, 0.4094], ["Cd", "2d", "1/3", "2/3", 0.7403], ["O", "1a", 0, 0, 0], ["O", "2d", "1/3", "2/3", 0.9753], ["O", "6g", 0.0388, 0.6947, 0.6598]], "relaxed_in": "r²SCAN", "starting_structure": "a calculated one from the Materials Project"}, "ground_state": {"method": "r²SCAN", "program": "our DFT code", "energy_above_hull_meV_per_atom": 2, "magnetic_order": "none"}, "notes_on_the_results": {"notes": ["VASP then ran HSE06 on three of the defect's structures and on the perfect cell, with the atoms held. Those are the states that were stable in r²SCAN or might become so, and the hybrid hasn't tested any other charge. The valence-band top is the perfect cell's highest level, moved by r²SCAN's step from its k-point to the true top, and the gap of 2.9 eV is HSE06's by our DFT code.", "As the Fermi level rises through the gap, the defect's charge goes from 0 to −1. (0/−1) lies 1.08 eV above the valence-band top and 1.80 eV below the conduction-band bottom. No positive state was found to be stable in the gap (but no starting structure put a second hole into the first one's distortion).", "Counting from the valence-band top, the study from r²SCAN's energies, in the same gap, has (0/−1) at 1.64 eV. That study's energy at a charge of 0 isn't plain r²SCAN's, whose self-interaction tends to spread a carrier. The trapped hole's energy is taken from its orbital, as calculated in the same structure without that carrier.", "At a charge of −1, it has 4 O at 2.13 to 2.20 Å, where Cd had 4 O at 2.21 Å. At a charge of 0, with one unpaired electron and 80% of the atoms' spin on one O, it has 3 O at 2.00 Å, where Cd had 4 O at 2.21 Å (of which 1 O is now 2.68 Å away), and lies 0.4 Å off the site.", "With self-interaction taken out, the study in r²SCAN traps a hole 1.64 eV from the valence-band top, at a charge of 0. Methods can differ by half an eV or more on such a carrier, even on one structure.", "HSE06 often makes so wide a gap too narrow, by a few tenths of an eV or, in the widest, by over 2 eV, so levels may lie further from one edge or both than is given, and one just inside the true gap may be missed."]}, "run_times": {"this_property": ["Our DFT code, r²SCAN single point (25 atoms, 24 k-points): 13 s on 4 vCPUs (AMD EPYC).", "Our DFT code, HSE06 single point (25 atoms, 24 k-points): 55 s on 16 vCPUs (AMD EPYC).", "Our DFT code, r²SCAN single point with band energies (25 atoms, 48 k-points, bands at 4 k-points): 16 s on 4 vCPUs (AMD EPYC).", "Our DFT code, r²SCAN DFPT Γ-point phonons, permittivity and Born charges with their ground state (25 atoms, 48 k-points, further k-points of its own for the field's response): 73 s on 16 vCPUs (AMD EPYC).", "pydefect, finite-size charge corrections, 24 runs: 2 to 6 s each on 4 vCPUs, summing to 69 s.", "Its runs, timed or not, include those on the perfect crystal, and the semilocal search for the defect's structures."]}}